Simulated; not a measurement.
{"formula": "Zn3BeTe4", "space_group": "I-42m", "property": "lattice thermal conductivity", "of": {"temperature_K": 300}, "method": {"name": "the phonons' Boltzmann equation with three-phonon, four-phonon and isotope scattering, and wave-like tunnelling between branches, on forces from r²SCAN+rVV10", "program": "The DFT code, phono3py 4.13 and FourPhonon 1.3, with our own scripts for the force constants", "known_error": "In our test of r²SCAN near 300 K on 44 crystals that are bonded in three dimensions, it lay typically 13% above single crystals' measured values and 50% above polycrystals', and one in ten was off by a factor of 2."}, "notes": ["Zn and Be are ordered here on sites with like surroundings, over which a real sample may mix them at random. The conductivity is the ordered model's. Scattering by disorder is left out, so the disordered alloy's may be several times lower, above all where it mixes unlike masses.", "The conductivity is a mean over directions, for the perfect lattice as it is at 0 K, whether or not that survives to this temperature.", "The force constants were fitted to the forces in 140 randomly displaced supercells, with Born charges found by perturbation theory with r²SCAN.", "The strongest bonds set the cubic forces' share, which says little of a loosely held atom.", "The carriers' medians are weighted by the heat that each mode carries, and that of the free path needn't be the product of the other two. These medians follow whichever modes still carry the heat, so more scattering can raise them.", "Branches are counted from the lowest at each wavevector.", "The phonons' mesh has 1,210 wavevectors, and a listed mode's share of the heat is that of all its equivalent wavevectors together. The modes nearest Γ also stand for the longer waves that the mesh misses, so their shares, and those of the lowest frequencies, depend on the mesh.", "Tunnelling between branches is in the conductivity, and is left out of the shares of the heat and of the medians.", "The grains' walls are taken to scatter every phonon. The values by axis within one grain have the bulk crystal's tunnelling.", "An element's sites are numbered in the order in which the structure lists them.", "Wavevectors q are in the reciprocal axes of the conventional cell.", "The values leave out spin–orbit coupling.", "The remaining notes are on the crystal's structure and ground state.", "The gap in r²SCAN+rVV10 is typically 20 to 30% too narrow, by our tests.", "With spin–orbit coupling a gap in r²SCAN+rVV10 is usually too narrow, so it needn't be nearer the real one than the gap without."], "structure": {"cell": {"a": 5.972, "c": 11.918}, "sites": [["Zn", "2a", 0, 0, 0], ["Zn", "4d", 0, 0.5, 0.25], ["Be", "2b", 0, 0, 0.5], ["Te", "8i", 0.2368, 0.2368, 0.3802]], "relaxed_in": "r²SCAN+rVV10", "starting_structure": "a calculated one from the Alexandria database"}, "values": {"conductivity_W_per_m_K": 16, "conductivity_by_axis_W_per_m_K": {"a": 16, "b": 16, "c": 15}, "isotopically_pure_conductivity_W_per_m_K": 17, "conductivity_in_100_nm_grains_W_per_m_K": 5.4, "conductivity_by_axis_within_one_100_nm_grain_W_per_m_K": {"a": 5.8, "b": 5.8, "c": 4.8}, "frequency_below_which_heat_is_carried_in_100_nm_grains_cm-1": {"50%": 54, "90%": 100}, "percent_of_heat_by_the_lowest_three_branches_in_100_nm_grains": 54, "lattice_thermal_diffusivity_mm2_per_s": 11, "isochoric_heat_capacity_MJ_per_m3_K": 1.45, "heat_carriers": {"median_free_path_nm": 380, "median_speed_km_per_s": 2.1, "median_lifetime_ps": 170, "percent_of_heat_capacity_that_carries_half_the_heat": 0.84}, "frequency_below_which_heat_is_carried_cm-1": {"50%": 33, "90%": 77}, "percent_of_heat_by_frequency_cm-1": {"0 to 20": 18, "20 to 30": 24, "30 to 40": 23, "40 to 50": 10, "50 to 60": 6, "60 to 70": 5, "70 to 80": 6, "80 to 90": 3, "90 to 100": 2, "over 100": 4}, "percent_of_heat_by_branch": {"1": 32, "2": 25, "3": 23, "4": 2, "5": 3, "6": 4, "7 to 24": 11}, "modes_that_carry_the_most_heat": [{"branch": 3, "at": "q = (1/11, 0, 1/5)", "equivalent_wavevectors": 8, "frequency_cm-1": 31, "speed_km_per_s": 4.0, "lifetime_ps": 280, "percent_of_heat": 5.7}, {"branch": 3, "at": "q = (1/11, 0, 0)", "equivalent_wavevectors": 4, "frequency_cm-1": 19, "speed_km_per_s": 3.7, "lifetime_ps": 450, "percent_of_heat": 4.5}, {"branch": 3, "at": "q = (1/11, 1/11, 0)", "equivalent_wavevectors": 4, "frequency_cm-1": 30, "speed_km_per_s": 4.0, "lifetime_ps": 320, "percent_of_heat": 3.2}, {"branch": 1, "at": "q = (2/11, 1/11, 1/5)", "equivalent_wavevectors": 16, "frequency_cm-1": 25, "speed_km_per_s": 2.0, "lifetime_ps": 270, "percent_of_heat": 2.2}, {"branch": 2, "at": "q = (2/11, 1/11, 1/5)", "equivalent_wavevectors": 16, "frequency_cm-1": 27, "speed_km_per_s": 2.0, "lifetime_ps": 270, "percent_of_heat": 2.1}, {"branch": 2, "at": "q = (1/11, 0, 0)", "equivalent_wavevectors": 4, "frequency_cm-1": 13, "speed_km_per_s": 2.5, "lifetime_ps": 470, "percent_of_heat": 2.0}, {"branch": 3, "at": "q = (0, 0, 1/5)", "equivalent_wavevectors": 2, "frequency_cm-1": 21, "speed_km_per_s": 3.7, "lifetime_ps": 330, "percent_of_heat": 1.9}, {"branch": 1, "at": "q = (1/11, 0, 1/5)", "equivalent_wavevectors": 8, "frequency_cm-1": 14, "speed_km_per_s": 1.8, "lifetime_ps": 450, "percent_of_heat": 1.9}], "heat_capacity_weighted_anharmonic_linewidth_percent_of_frequency": 0.71, "cubic_forces_at_classical_thermal_displacements_percent_of_harmonic": 20, "four_phonon_percent_of_heat_carrying_phonons_scattering": 14, "tunnelling_percent_of_conductivity": 1}, "ground_state": {"method": "r²SCAN+rVV10", "program": "dft", "energy_above_hull_meV_per_atom": 6, "magnetic_order": "none"}, "notes_on_the_results": {"notes": ["The conductivity would be 38% higher without four-phonon scattering, and 1% lower in the relaxation-time approximation. The rise without four-phonon scattering is more than those collisions' share suggests, partly since it rests on modes with little other scattering, which are sampled coarsely.", "Our own correction for the longest sound waves, which phono3py's mesh samples poorly, gives 12% of the conductivity.", "By the fitted force constants, the lowest optical mode at Γ is 62 cm⁻¹, moving the atoms mostly perpendicular to c, with 58% of its kinetic energy on Te and 42% on Zn (21% on Zn2 and 20% on Zn1); and the lowest mode of the waves that double the cell, at q = (1/2, 1/2, 0), is 45 cm⁻¹, moving the atoms mostly perpendicular to c, with 61% of its kinetic energy on Te and 39% on Zn (39% on Zn2).", "A separate calculation of its harmonic spectrum, by frozen waves, found no imaginary mode at its own wavevectors."]}, "run_times": {"this_property": ["Drawing of randomly displaced supercells: 1 s on 4 vCPUs (Intel Xeon).", "r²SCAN+rVV10 single point, 116 runs: from 8 s (32 atoms, 2×2×2 k-mesh) to 28 s (40 atoms, 12 k-points) on 16 vCPUs (AMD EPYC), summing to 26 min.", "r²SCAN+rVV10 single point, 28 runs (24 atoms): from 16 s (9 k-points) to 26 s (12 k-points) on 4 vCPUs (AMD EPYC), summing to 10 min.", "r²SCAN DFPT permittivity and Born charges with their ground state (8 atoms, 75 k-points, 7×7×7 k-mesh for the density and further k-points of its own for the field's response): 2.1 min on 4 vCPUs (AMD EPYC).", "phono3py and FourPhonon, phonon Boltzmann transport with three-phonon scattering and randomly sampled four-phonon processes, after a fit of force constants to given forces (8 atoms, 1,210 three-phonon q-points): 3.8 min on 16 vCPUs (AMD EPYC).", "Together these used 8.9 vCPU-hours."]}}